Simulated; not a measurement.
{"material": "amorphous SiO₂/largely crystalline HfO₂ with an oxide layer of 75% In and 25% V", "family": "dipole layers between amorphous silica and largely crystalline hafnia", "design": {"dopant": "In", "codopant": "V", "share": 25}, "added_cations_1e14_per_cm2": {"In": 5.44, "V": 1.81}, "method": "Learned potentials made this structure. NEP89 quenched the two films, and PET-MAD relaxed them, and then, with every mass set to 25 u, melted the middle of the stack at 5000 K, held it at 3200 K for 4.5 ps, cooled it to 1400 K in 9 ps and then to 100 K, and relaxed it. r²SCAN at 500 eV (PAW, Γ point, dipole correction) then relaxed it for up to 12 steps, towards 0.12 eV/Å. Atoms tagged 0 stayed where the potentials put them, and those tagged 2 moved as one body. The undoped stacks' and crystalline oxides' values were calculated beforehand in the DFT code, with the same PAW files. A threshold shift is the vacuum step of a blank, which is the same stack with a layer of HfO₂, less this stack's.", "check_against_measurements": "This method missed its check: for six elements, differences between mean shifts were 0.32 V off, where 0.25 was allowed and predicting no change gives 0.44. That supports a large change's direction, and not its size. The other quantities are unchecked. No measured shift was compared for In. No measured shift was compared for V.", "limits": "There is no silicon channel, gate metal or fixed charge, and the layer was put at the interface by hand. The potentials have no explicit long-range electrostatics. PET-MAD's energies favour large dipoles more than r²SCAN's do, so it probably exaggerates differences between layers. The slab's free faces can set its gap. The melt's height is fixed by an assumed volume for each oxide, which the added thickness mostly repeats.", "note": "This is one small glass. Its step scatters from glass to glass by 0.6 to 1.2 V, depending on the layer, so only the mean of many is a prediction. A state's shares are as the DFT code divides it among the atoms, and another division would give other shares.", "zero_of_the_shifts": "The blank only adds HfO₂ to HfO₂, which should shift nothing, yet its vacuum step lies 0.26 ± 0.05 V from that of the stack with no layer, for an unknown cause. So the zero of these shifts is unsure by about that much, and those from the blank were mostly more negative than the measured ones. This layer's mean shift is negative from the blank and positive from the stack with no layer, so the calculation doesn't show which way it moves a threshold.", "threshold_shift_of_all_cells_V": {"mean": -0.093, "standard_error": 0.066, "cells": 123, "mean_from_the_stack_with_no_layer": 0.174}, "r2SCAN": {"vacuum_step_hafnia_less_silica_eV": -2.818, "slab_gap_eV": 1.197, "highest_filled_state_shares": {"Si": 0.04, "O": 0.95, "Hf": 0.0, "In": 0.01, "V": 0.0}, "lowest_empty_state_shares": {"Si": 0.0, "O": 0.25, "Hf": 0.03, "In": 0.01, "V": 0.71}, "threshold_shift_V": 1.29, "largest_force_left_eV_per_angstrom": 0.091, "dopants": {"In": {"effective_coordination_number": 4.54, "oxygen_bond_angstrom": 2.102, "share_of_its_oxygens_on_Si": 0.48, "share_of_its_oxygens_on_Hf": 0.52}, "V": {"effective_coordination_number": 3.86, "oxygen_bond_angstrom": 1.734, "share_of_its_oxygens_on_Si": 0.25, "share_of_its_oxygens_on_Hf": 0.5}}, "Si_O_Si_bridges": 39, "oxygens_on_one_Si": 18, "O_O_bonds": 0}, "structure_from_the_learned_potentials": {"cell_angstrom": [10.5, 10.5, 29.0], "elements": "Si O O O O O O O O O Si O Si O O Si Si Si O O O O Si O O O O O Si O O Si O O O Si Si O O O O O O O O Si O Si O O Si Si Si O Si Si Si Si O O Si O O Si O O O Si O O Si O O O Hf Hf Hf O O Hf Hf O O O O Hf O O O Hf O O Hf O O O Hf O O Hf Hf Hf O Hf O O O O Hf O Hf O O O Hf Hf O O O O Hf O Hf O Hf O O O O Hf O O O O O O O Hf O O O O Hf Hf O O O In O O In O O O In In O V O O V O In O In O", "tags": "1011111110001011000010010010010011111100010010001011111110001100110001112112111111112222111212121212212112212222211121222121221212221121112112221111111111111111111111", "positions_angstrom": [[6.737, 4.184, 11.45], [1.604, 3.578, 8.476], [9.088, 1.771, 9.137], [3.999, 1.084, 10.416], [7.796, 5.339, 11.874], [8.204, 9.889, 9.851], [4.921, 9.954, 15.862], [5.66, 4.756, 10.371], [5.325, 9.318, 10.43], [5.848, 6.997, 8.839], [1.526, 3.075, 6.943], [8.261, 9.441, 5.212], [9.149, 2.462, 10.561], [1.726, 1.472, 6.878], [9.92, 6.815, 11.889], [2.172, 6.73, 10.568], [8.939, 3.014, 5.858], [4.393, 4.19, 6.885], [9.164, 0.213, 7.335], [5.529, 4.785, 5.826], [3.635, 2.093, 12.908], [5.599, 0.946, 6.04], [9.341, 0.075, 5.717], [5.908, 0.024, 13.304], [7.541, 5.536, 7.396], [2.897, 3.779, 6.279], [1.166, 0.789, 18.279], [0.413, 10.182, 5.455], [8.28, 0.438, 8.655], [2.161, 7.237, 12.084], [4.138, 5.215, 8.118], [7.196, 8.347, 5.844], [9.666, 1.283, 14.839], [7.553, 7.905, 11.97], [0.356, 10.047, 10.075], [5.854, 9.521, 14.585], [1.412, 9.125, 9.271], [6.19, 3.701, 12.924], [1.435, 9.415, 7.695], [3.192, 10.084, 5.807], [8.231, 4.339, 5.154], [1.797, 0.507, 12.03], [5.116, 2.912, 7.581], [6.744, 0.899, 8.37], [8.348, 6.71, 9.641], [7.1, 5.345, 5.836], [7.702, 2.66, 6.882], [7.386, 6.855, 8.34], [2.847, 9.39, 9.893], [7.171, 6.848, 5.156], [1.232, 3.796, 10.034], [4.859, 5.86, 9.417], [2.935, 1.589, 11.566], [7.627, 2.926, 10.932], [4.24, 10.141, 9.658], [8.391, 6.755, 11.276], [0.292, 0.145, 11.59], [1.708, 10.411, 6.439], [7.702, 8.119, 7.373], [9.097, 1.572, 5.066], [10.033, 2.703, 15.523], [0.705, 4.63, 18.439], [4.488, 10.1, 8.036], [6.295, 1.896, 7.178], [1.201, 7.548, 9.548], [9.733, 1.39, 11.647], [5.653, 8.899, 5.862], [4.717, 10.113, 6.427], [10.487, 3.394, 6.369], [1.64, 5.239, 10.503], [5.464, 6.616, 14.913], [3.749, 6.656, 10.216], [4.716, 6.077, 23.934], [8.832, 5.542, 19.33], [2.473, 6.189, 13.759], [6.154, 9.58, 22.407], [8.171, 0.77, 16.058], [4.913, 6.958, 16.415], [1.087, 6.157, 20.347], [7.546, 0.939, 19.762], [2.44, 7.728, 19.89], [4.169, 0.664, 18.522], [6.255, 2.498, 20.322], [6.47, 6.115, 20.265], [2.274, 6.079, 23.883], [0.904, 2.579, 22.402], [9.966, 9.579, 23.934], [5.04, 0.83, 22.116], [3.507, 6.031, 19.516], [4.702, 2.75, 17.885], [9.265, 0.034, 19.516], [10.288, 7.829, 22.119], [5.31, 9.6, 17.791], [5.041, 7.828, 22.12], [9.551, 4.007, 14.725], [10.29, 4.33, 22.118], [0.03, 9.523, 18.449], [2.274, 2.579, 23.875], [5.513, 8.033, 14.11], [8.82, 4.327, 23.511], [6.157, 2.579, 22.412], [3.341, 6.417, 17.4], [9.966, 6.078, 23.933], [7.549, 7.744, 19.762], [1.339, 7.529, 18.182], [5.04, 4.328, 22.119], [2.315, 0.826, 21.92], [9.397, 9.627, 16.843], [0.905, 6.08, 22.408], [2.274, 9.582, 23.88], [3.568, 4.326, 23.508], [7.525, 2.582, 23.89], [7.568, 4.324, 21.927], [4.275, 2.599, 15.89], [2.328, 4.399, 19.736], [7.279, 4.205, 19.731], [7.567, 0.834, 21.927], [8.67, 2.706, 19.584], [7.567, 7.828, 21.926], [4.715, 9.578, 23.931], [3.568, 0.827, 23.505], [0.965, 2.811, 16.259], [6.154, 6.078, 22.409], [9.072, 2.473, 16.914], [3.569, 7.827, 23.509], [7.524, 9.582, 23.88], [6.507, 9.53, 20.16], [2.318, 4.33, 21.921], [1.529, 9.58, 20.188], [8.819, 7.828, 23.51], [9.968, 2.577, 23.931], [10.288, 0.828, 22.116], [7.339, 9.56, 15.264], [6.816, 0.676, 17.839], [4.715, 2.576, 23.934], [1.15, 2.577, 20.244], [3.841, 8.383, 18.509], [2.511, 0.989, 19.754], [7.525, 6.08, 23.882], [6.994, 2.197, 15.139], [9.532, 7.885, 19.287], [2.317, 7.828, 21.925], [0.905, 9.579, 22.406], [8.82, 0.828, 23.51], [4.435, 5.71, 14.1], [3.341, 4.323, 17.693], [10.152, 3.703, 10.404], [10.429, 2.562, 18.466], [6.964, 6.029, 15.182], [2.085, 2.75, 10.865], [2.586, 3.737, 15.453], [6.222, 3.939, 18.084], [10.212, 9.546, 12.644], [8.97, 7.682, 14.285], [7.588, 4.196, 14.428], [6.942, 9.717, 11.443], [2.317, 5.928, 15.852], [10.242, 7.901, 13.26], [1.019, 7.592, 14.299], [6.934, 8.182, 17.877], [10.236, 6.177, 18.549], [1.91, 4.397, 13.638], [8.261, 7.827, 16.201], [3.57, 2.78, 19.66], [5.266, 2.018, 14.005], [9.65, 6.423, 17.02]]}, "structure_after_r2SCAN": {"cell_angstrom": [10.5, 10.5, 29.0], "elements": "Si O O O O O O O O O Si O Si O O Si Si Si O O O O Si O O O O O Si O O Si O O O Si Si O O O O O O O O Si O Si O O Si Si Si O Si Si Si Si O O Si O O Si O O O Si O O Si O O O Hf Hf Hf O O Hf Hf O O O O Hf O O O Hf O O Hf O O O Hf O O Hf Hf Hf O Hf O O O O Hf O Hf O O O Hf Hf O O O O Hf O Hf O Hf O O O O Hf O O O O O O O Hf O O O O Hf Hf O O O In O O In O O O In In O V O O V O In O In O", "tags": "1011111110001011000010010010010011111100010010001011111110001100110001112112111111112222111212121212212112212222211121222121221212221121112112221111111111111111111111", "positions_angstrom": [[6.753, 4.207, 11.399], [1.604, 3.578, 8.476], [9.082, 1.779, 9.13], [3.968, 1.095, 10.405], [7.837, 5.335, 11.877], [8.245, 9.877, 9.84], [4.977, 10.138, 15.766], [5.69, 4.769, 10.325], [5.309, 9.339, 10.459], [5.848, 6.997, 8.839], [1.526, 3.075, 6.943], [8.261, 9.441, 5.212], [9.163, 2.488, 10.536], [1.726, 1.472, 6.878], [9.937, 6.85, 11.849], [2.172, 6.743, 10.528], [8.939, 3.014, 5.858], [4.393, 4.19, 6.885], [9.164, 0.213, 7.335], [5.529, 4.785, 5.826], [3.634, 2.143, 12.907], [5.599, 0.946, 6.04], [9.341, 0.075, 5.717], [6.012, 0.159, 13.223], [7.541, 5.536, 7.396], [2.897, 3.779, 6.279], [1.312, 1.039, 18.152], [0.413, 10.182, 5.455], [8.28, 0.438, 8.655], [2.109, 7.356, 12.011], [4.138, 5.215, 8.118], [7.196, 8.347, 5.844], [9.808, 1.476, 14.715], [7.528, 7.886, 11.944], [0.392, 10.068, 10.066], [5.93, 9.681, 14.513], [1.422, 9.12, 9.257], [6.163, 3.787, 12.868], [1.435, 9.415, 7.695], [3.192, 10.084, 5.807], [8.231, 4.339, 5.154], [1.823, 0.506, 12.055], [5.116, 2.912, 7.581], [6.744, 0.899, 8.37], [8.353, 6.695, 9.634], [7.1, 5.345, 5.836], [7.702, 2.66, 6.882], [7.386, 6.855, 8.34], [2.856, 9.364, 9.89], [7.171, 6.848, 5.156], [1.226, 3.812, 10.025], [4.857, 5.867, 9.401], [2.93, 1.609, 11.568], [7.642, 2.934, 10.936], [4.234, 10.147, 9.652], [8.403, 6.765, 11.26], [0.322, 0.184, 11.565], [1.708, 10.411, 6.439], [7.702, 8.119, 7.373], [9.097, 1.572, 5.066], [10.15, 2.908, 15.394], [0.867, 4.891, 18.329], [4.488, 10.1, 8.036], [6.295, 1.896, 7.178], [1.208, 7.535, 9.489], [9.774, 1.433, 11.621], [5.653, 8.899, 5.862], [4.717, 10.113, 6.427], [10.487, 3.394, 6.369], [1.668, 5.24, 10.52], [5.574, 6.766, 14.819], [3.761, 6.643, 10.242], [4.896, 6.342, 23.821], [8.981, 5.815, 19.225], [2.561, 6.365, 13.678], [6.334, 9.845, 22.294], [8.307, 0.964, 15.915], [5.06, 7.146, 16.328], [1.239, 6.422, 20.234], [7.716, 1.193, 19.642], [2.593, 7.992, 19.773], [4.31, 0.898, 18.423], [6.42, 2.757, 20.207], [6.635, 6.373, 20.165], [2.454, 6.344, 23.769], [1.084, 2.844, 22.289], [10.146, 9.844, 23.82], [5.22, 1.095, 22.003], [3.656, 6.292, 19.436], [4.864, 2.982, 17.806], [9.42, 0.273, 19.375], [10.468, 8.094, 22.006], [5.454, 9.839, 17.68], [5.221, 8.093, 22.007], [9.625, 4.196, 14.602], [10.47, 4.595, 22.005], [0.186, 9.767, 18.295], [2.454, 2.845, 23.762], [5.609, 8.192, 14.035], [9.0, 4.593, 23.398], [6.337, 2.844, 22.299], [3.476, 6.648, 17.302], [10.146, 6.344, 23.82], [7.725, 7.995, 19.66], [1.494, 7.795, 18.061], [5.22, 4.593, 22.006], [2.496, 1.092, 21.807], [9.53, 9.809, 16.72], [1.085, 6.345, 22.294], [2.454, 9.848, 23.767], [3.748, 4.592, 23.395], [7.705, 2.847, 23.776], [7.748, 4.59, 21.814], [4.415, 2.812, 15.829], [2.504, 4.647, 19.622], [7.441, 4.468, 19.604], [7.748, 1.1, 21.814], [8.829, 2.966, 19.452], [7.747, 8.094, 21.813], [4.895, 9.843, 23.818], [3.748, 1.092, 23.392], [1.077, 3.056, 16.142], [6.334, 6.343, 22.296], [9.2, 2.646, 16.79], [3.749, 8.092, 23.396], [7.704, 9.848, 23.767], [6.682, 9.786, 20.073], [2.498, 4.596, 21.808], [1.672, 9.842, 20.086], [8.999, 8.094, 23.396], [10.148, 2.843, 23.818], [10.468, 1.094, 22.002], [7.396, 9.731, 15.234], [6.952, 0.913, 17.739], [4.895, 2.842, 23.821], [1.298, 2.833, 20.127], [3.994, 8.632, 18.406], [2.646, 1.236, 19.633], [7.705, 6.345, 23.769], [7.1, 2.328, 15.01], [9.704, 8.142, 19.176], [2.497, 8.094, 21.812], [1.085, 9.844, 22.293], [9.0, 1.094, 23.397], [4.528, 5.87, 14.018], [3.503, 4.557, 17.642], [10.139, 3.749, 10.369], [10.586, 2.837, 18.314], [7.052, 6.148, 15.092], [2.022, 2.734, 10.878], [2.734, 3.907, 15.321], [6.384, 4.184, 17.969], [10.204, 9.588, 12.6], [8.994, 7.78, 14.202], [7.668, 4.348, 14.246], [6.971, 9.717, 11.394], [2.472, 6.093, 15.775], [10.294, 7.949, 13.198], [1.056, 7.684, 14.274], [7.071, 8.398, 17.803], [10.401, 6.438, 18.447], [1.993, 4.581, 13.54], [8.352, 7.999, 16.117], [3.723, 3.013, 19.575], [5.328, 2.114, 13.927], [9.814, 6.659, 16.924]]}, "run_times": ["melt and quench of 2 cells with the learned potential PET-MAD, 64 runs (166 atoms): 2,128 to 5,548 s each on 4 vCPUs (AMD EPYC, Intel Xeon).", "r²SCAN relaxation, 127 runs (166 atoms): 118 to 1,987 s each on 16 vCPUs (AMD EPYC, Intel Xeon).", "HSE06 single point, 4 runs (166 atoms): 522 to 996 s each on 16 vCPUs (AMD EPYC, Intel Xeon)."]}